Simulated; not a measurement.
{"formula": "C6H12MgO14P2", "space_group": "P-1", "property": "band gap", "method": {"name": "HSE06, without phonons or spin–orbit coupling, but for the values that name the coupling", "program": "dft"}, "notes": ["Coordinates of k are in the reciprocal axes of the conventional cell."], "values": {"band_gap_eV": 4.72, "gap_type": "direct", "valence_top_at": "zone-boundary point k = (0.5, 0.5, 0.5)", "conduction_bottom_at": "zone-boundary point k = (0.5, 0.5, 0.5)", "least_direct_gap_eV": 4.72, "band_gap_with_spin_orbit_eV": 4.72}, "structure": {"cell": {"a": 5.046, "b": 5.302, "c": 11.8, "alpha": 87.04, "beta": 88.69, "gamma": 86.47}, "sites": [["Mg", "1a", 0, 0, 0], ["H", "2i", 0.0604, 0.9954, 0.4005], ["H", "2i", 0.2127, 0.1545, 0.7996], ["H", "2i", 0.3022, 0.0626, 0.2839], ["H", "2i", 0.3783, 0.7563, 0.8361], ["H", "2i", 0.4515, 0.3053, 0.5551], ["H", "2i", 0.4408, 0.1263, 0.8883], ["C", "2i", -0.0195, 0.6417, 0.6744], ["C", "2i", 0.1358, 0.1261, 0.3364], ["C", "2i", 0.209, 0.5689, 0.5989], ["P", "2i", 0.2663, 0.4928, 0.1354], ["O", "2i", 0.0879, 0.5482, 0.2494], ["O", "2i", 0.1576, 0.2845, 0.0755], ["O", "2i", 0.2747, 0.7527, 0.0784], ["O", "2i", 0.2794, 0.0471, 0.8632], ["O", "2i", 0.2979, 0.3313, 0.6106], ["O", "2i", 0.3009, 0.7243, 0.5302], ["O", "2i", 0.4486, 0.5823, 0.8188]], "relaxed_in": "r²SCAN+rVV10", "starting_structure": "a measured one from the Crystallography Open Database"}, "ground_state": {"method": "r²SCAN+rVV10", "program": "dft", "energy_above_hull_meV_per_atom": 132, "band_gap_eV": 3.71, "magnetic_order": "none"}, "notes_on_the_results": {"notes": ["The conduction bands are as low at the zone-boundary point k = (0.5, 0.5, 0), to within 0.01 eV.", "Spin–orbit coupling doesn't change the gap in r²SCAN on this structure, and so is taken not to change HSE06's.", "The remaining notes are on the crystal's structure and ground state.", "Its volume ends 6% smaller than in the measured structure from which it began. The calculation leaves out thermal and zero-point expansion."], "on_the_method": {"known_error": "In our tests on crystals other than halides to which it gave 4 to 6 eV, HSE06 missed 14 measured band gaps by 0.4 eV on average, nearly always too narrow, and 28 edges of absorption by as much, either way."}}, "run_times": {"this_property": ["HSE06 single point with band energies (35 atoms, 16 k-points, bands at 4 k-points): 21 s on 16 vCPUs (AMD EPYC).", "r²SCAN single point, 2 runs (35 atoms): 7 s (32 k-points) and 17 s (128 k-points) on 16 vCPUs (AMD EPYC).", "r²SCAN single point with band energies, 3 runs (35 atoms, 32 k-points): from 7 s (bands at 15 k-points) to 20 s (bands at 134 k-points) on 16 vCPUs (AMD EPYC), summing to 35 s.", "r²SCAN+SOC single point with band energies (35 atoms, 32 k-points, with a search for the band edges over many further k-points): 34 s on 16 vCPUs (AMD EPYC).", "Together these used 30 vCPU-minutes.", "Of these, the runs added for a study of the band edges with spin–orbit coupling (methods run: r²SCAN, r²SCAN+SOC) used 25 vCPU-minutes.", "A calculation may also rest on runs that weren't added for it."]}}